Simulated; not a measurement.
{"property": "core-level binding energies and their shifts (XPS)", "surface": "Ir(111), with a quarter layer of O in fcc hollows (2×2)", "species": "AlMeCl2 (dichloro(methyl)aluminium), after a reaction on the surface. It is split into AlCl2 (bonded to the surface's Ir and O) and CH3 (bonded to the surface's O). Within the adsorbate 1 Al–C bond opened. Within the slab 2 Ir–O bonds opened.", "structure_from": "r²SCAN+rVV10 in our DFT code relaxed it, after a search with a learned potential. That search was for the whole adsorbate and met this product on the way, so other products may lie lower, and the barrier to it wasn't calculated. In that functional it lies at -3.23 eV from the clean slab and the free adsorbate.", "series": ["Core levels of the products of the adsorption of the methylaluminium chlorides on Ir(111), with a quarter layer of O in fcc hollows (2×2), changing the number of Cl", "Core levels of the products of the adsorption of compounds of Al on Ir(111), with a quarter layer of O in fcc hollows (2×2), changing the ligands"], "slab": "The slab was cut from the bulk crystal, with 4 atomic layers. The lowest 2 are held at the bulk's places. Here its cell has 64 Ir, 4 O, Al, C, 3 H and 2 Cl in all, on 1.02 nm², which makes 0.98 of the added species per nm².", "definition": "A binding energy is the energy that takes one electron out of that atom's core shell, with the other electrons relaxed and the nuclei held, as in the main line of an X-ray photoelectron spectrum (XPS). It counts from the Fermi level. For a shift from a gas, the clean face's work function is added. A shift is this line less the other, so that a positive one is a higher binding energy. Its initial-state part is the change in the depth of the shell's Kohn–Sham level without a hole, and its final-state part is the rest, which is negative where the hole is better screened. Satellites, multiplets and vibrations are left out.", "method": "Plane-wave PAW DFT in VASP 6.6.1, in r²SCAN, RPBE and PBEsol, all on that one structure, with a cutoff of 450 eV, real-space projectors, Gaussian smearing of 0.15 eV, a shifted 3×3 mesh, and the Coulomb kernel cut off across the vacuum. The PAW files are Ir, O, Al_GW, C, H and Cl_GW. Each energy is the difference of two self-consistent total energies, with and without the hole (ΔSCF). The hole is spherical and has no spin, and the rest of the core is frozen. The runs have no spin. The electron goes to the Fermi level. Our own classical correction, for a charge and its mirror image with the calculated dipole, takes out the repulsion of the hole's periodic images. Charges are Bader's, from critic2, and count the hole's own. They're only a rough guide to a shift, since a hole makes its atom's basin swell, and the border between two atoms of one element moves easily. So a species' gain of Bader electrons overstates what the hole draws from the slab, most of all where its atom is bonded to the surface. A bond here is a distance within about 0.4 Å of the sum of two covalent radii. For H that is 0.3 Å, so a line's fragment may be named without an H that bridges to the surface.", "scale": "The calculation gives only differences, so each functional is made to match one measured line of each element, which no shift depends on: Al 2p3/2 at 72.7 eV from the Fermi level in aluminium (as given by Preobrajenski et al., 2021); Cl 2p3/2 at 207.39 eV in HCl gas (as given by Beach, 1985); C 1s at 290.84 eV in CH4 gas (as given by Wang and Chong, 2025); O 1s at 539.9 eV in H2O gas (as given by Ozaki et al., 2016); Ir 4f7/2 at 60.8 eV from the Fermi level in iridium (as given by the X-Ray Data Booklet).", "known_errors": "Our lab check was on faces of metals, clean and with atoms or small molecules. r²SCAN missed 19 measured shifts of the substrate's own top atoms by 0.07 eV on average, or 20% of their mean size (RPBE by 0.06 eV and PBEsol by 0.06 eV), and by 0.1 at most, and had the right sign in 15 of the 15 of 0.2 eV or more. It missed 34 binding energies by 0.20 eV on average, or 0.05% (RPBE by 0.26 eV and PBEsol by 0.27 eV), and by 0.7 at most. In a change of those from one species or surface to another it missed by 0.29 eV, or 23% of the changes' mean size. That met our own marks. It had no case like this one, with such a species on this sort of substrate, so these values' errors may be larger. The scale of Al is set in a metallic crystal, and carries over to other materials less well. On such scales r²SCAN's binding energies of gases were off from measurements by -0.1 to +0.1 eV for Sn, -1.2 to -0.3 eV for Ti, -1.1 to -0.3 eV for Cr, +0.3 to +0.4 eV for Fe and +0.2 to +0.9 eV for Co (at most 0.3%), and no other element was tested. A distance between such a line and another element's has that error too, and shifts between like compounds should be surer. On the molecules by which we chose the PAW files, r²SCAN's shifts differed on average from those of all-electron PySCF, whose whole core relaxes, by 0.15 eV for Al (6%; 6 molecules; 0.09 eV in the final-state part alone), 0.09 eV for Cl (3%; 7 molecules; 0.03 eV in the final-state part alone), 0.05 eV for C (1%; 10 molecules; 0.03 eV in the final-state part alone) and 0.03 eV for O (2%; 8 molecules; 0.05 eV in the final-state part alone). No all-electron calculation has tested the frozen core of Ir. In tests on Al, Cu or Ru, a line moved by 0.02 eV on average and 0.07 at most with the holes twice as far apart, at the same coverage (6 holes, in PBEsol); by 0.01 eV on average and 0.02 at most with a finer k-mesh (6 holes, in PBEsol); by 0.04 eV on average and 0.14 at most with a cutoff of 600 eV and exact projectors (6 holes, in r²SCAN). At the top of a tall species the holes' distance moved one by 0.11 eV. No thicker slab of a metal was tested. No shift of a surface species from a free molecule was checked against measurements, and such a one also has the error of the face's vacuum level. The lines are for this coverage, and include the field of the species in the other cells. In three PBEsol tests outside metals, a quarter of the coverage moved a line by 0.14 to 0.37 eV, or 14 to 27% of the species' change to the vacuum level. A line also depends on its structure: bonds 0.02 Å shorter moved one molecule's Hf 4f by 0.22 eV.", "substrate": {"about": "Its own lines are of a hole in a supercell of 64 atoms of the bulk crystal, at the slab's calculated lattice. The scales' crystals have lattices of their own, so even a pure metal's line can differ a little from the one that sets its scale.", "binding_energy_eV": {"Ir 4f7/2": {"r²SCAN": 60.81, "RPBE": 60.81, "PBEsol": 60.81}}, "clean_face's_work_function_eV": {"r²SCAN": 5.71, "RPBE": 5.47, "PBEsol": 5.73}, "work_function_with_the_species_in_r²SCAN_eV": 5.72}, "lines": [{"line": "Al 2p3/2", "atom": "Al1", "which_is": "Al in AlCl2, bonded to 2 Cl, and to O and Ir of the surface", "atoms_like_it_with_itself": 1, "bond_lengths_ang": {"Cl": [2.1, 2.25], "surface O": [1.79], "surface Ir": [2.46]}, "height_over_the_clean_face's_outermost_heavy_atom_ang": 1.0, "binding_energy_eV": {"r²SCAN": 73.28, "RPBE": 73.29, "PBEsol": 73.19}, "shifts": [{"from": "free AlMeCl2's Al bonded to C and 2 Cl", "eV": {"r²SCAN": -2.55, "RPBE": -2.61, "PBEsol": -2.46}, "initial-state_part_in_r²SCAN_eV": 0.2, "final-state_part_in_r²SCAN_eV": -2.75}], "in_r²SCAN": {"bader_charge_without_and_with_the_hole_e": [2.33, 2.07], "species'_gain_of_bader_electrons_with_the_hole": 1.07, "correction_for_the_hole's_images_already_included_eV": -0.03}}, {"line": "Cl 2p3/2", "atom": "Cl2", "which_is": "Cl in AlCl2, bonded to Al, and to Ir of the surface", "atoms_like_it_with_itself": 1, "bond_lengths_ang": {"Al": [2.25], "surface Ir": [2.46]}, "height_over_the_clean_face's_outermost_heavy_atom_ang": 1.3, "binding_energy_eV": {"r²SCAN": 198.42, "RPBE": 198.49, "PBEsol": 198.5}, "shifts": [{"from": "free AlMeCl2's Cl bonded to Al", "eV": {"r²SCAN": -1.77, "RPBE": -1.86, "PBEsol": -1.67}, "initial-state_part_in_r²SCAN_eV": 1.19, "final-state_part_in_r²SCAN_eV": -2.96}], "in_r²SCAN": {"bader_charge_without_and_with_the_hole_e": [-0.61, -0.04], "species'_gain_of_bader_electrons_with_the_hole": 0.49, "correction_for_the_hole's_images_already_included_eV": -0.03}}, {"line": "C 1s", "atom": "C3", "which_is": "C in CH3, bonded to 3 H, and to O of the surface", "atoms_like_it_with_itself": 1, "bond_lengths_ang": {"H": [1.09, 1.09, 1.09], "surface O": [1.43]}, "height_over_the_clean_face's_outermost_heavy_atom_ang": 1.8, "binding_energy_eV": {"r²SCAN": 285.3, "RPBE": 285.33, "PBEsol": 285.24}, "shifts": [{"from": "free AlMeCl2's C bonded to 3 H and Al", "eV": {"r²SCAN": 0.64, "RPBE": 0.45, "PBEsol": 0.51}, "initial-state_part_in_r²SCAN_eV": 2.35, "final-state_part_in_r²SCAN_eV": -1.71}], "in_r²SCAN": {"bader_charge_without_and_with_the_hole_e": [0.43, -0.61], "species'_gain_of_bader_electrons_with_the_hole": 0.83, "correction_for_the_hole's_images_already_included_eV": -0.09}}, {"line": "Cl 2p3/2", "atom": "Cl4", "which_is": "Cl in AlCl2, bonded to Al", "atoms_like_it_with_itself": 1, "bond_lengths_ang": {"Al": [2.1]}, "height_over_the_clean_face's_outermost_heavy_atom_ang": 2.7, "binding_energy_eV": {"r²SCAN": 198.25, "RPBE": 198.35, "PBEsol": 198.3}, "shifts": [{"from": "free AlMeCl2's Cl bonded to Al", "eV": {"r²SCAN": -1.94, "RPBE": -2.0, "PBEsol": -1.88}, "initial-state_part_in_r²SCAN_eV": -0.1, "final-state_part_in_r²SCAN_eV": -1.84}], "in_r²SCAN": {"bader_charge_without_and_with_the_hole_e": [-0.8, -0.01], "species'_gain_of_bader_electrons_with_the_hole": 0.43, "correction_for_the_hole's_images_already_included_eV": -0.21}}, {"line": "O 1s", "atom": "O5", "which_is": "surface O bonded to Ir, and to C and Al of the species", "atoms_like_it_with_itself": 1, "bond_lengths_ang": {"Ir": [2.14], "species C": [1.43], "species Al": [1.79]}, "height_over_the_clean_face's_outermost_heavy_atom_ang": 0.9, "binding_energy_eV": {"r²SCAN": 531.06, "RPBE": 531.1, "PBEsol": 531.24}, "in_r²SCAN": {"bader_charge_without_and_with_the_hole_e": [-1.26, -0.79], "correction_for_the_hole's_images_already_included_eV": -0.03}}, {"line": "Ir 4f7/2", "atom": "Ir6", "which_is": "surface Ir bonded to 9 Ir, and to Al of the species", "atoms_like_it_with_itself": 1, "bond_lengths_ang": {"Ir": "2.64 to 2.78", "species Al": [2.46]}, "height_over_the_clean_face's_outermost_heavy_atom_ang": -1.2, "binding_energy_eV": {"r²SCAN": 60.44, "RPBE": 60.45, "PBEsol": 60.44}, "shifts": [{"from": "the substrate's own line", "eV": {"r²SCAN": -0.37, "RPBE": -0.36, "PBEsol": -0.37}, "initial-state_part_in_r²SCAN_eV": -0.5, "final-state_part_in_r²SCAN_eV": 0.13}], "in_r²SCAN": {"bader_charge_without_and_with_the_hole_e": [-0.61, -0.72], "correction_for_the_hole's_images_already_included_eV": 0.0}}, {"line": "Ir 4f7/2", "atom": "Ir7", "which_is": "surface Ir bonded to 9 Ir, and to Cl of the species", "atoms_like_it_with_itself": 1, "bond_lengths_ang": {"Ir": "2.70 to 2.76", "species Cl": [2.46]}, "height_over_the_clean_face's_outermost_heavy_atom_ang": -1.2, "binding_energy_eV": {"r²SCAN": 60.44, "RPBE": 60.45, "PBEsol": 60.46}, "shifts": [{"from": "the substrate's own line", "eV": {"r²SCAN": -0.37, "RPBE": -0.36, "PBEsol": -0.35}, "initial-state_part_in_r²SCAN_eV": -0.41, "final-state_part_in_r²SCAN_eV": 0.04}], "in_r²SCAN": {"bader_charge_without_and_with_the_hole_e": [0.05, -0.1], "correction_for_the_hole's_images_already_included_eV": 0.0}}], "agreement_of_the_functionals": {"shifts_whose_sign_they_agree_on": 6, "shifts_whose_sign_they_disagree_on": 0, "their_mean_span": "0.11 eV, or 9% of the shifts' mean size"}, "clean_face's_top_atoms'_binding_energies_in_r²SCAN_eV": ["O bonded to 3 Ir, 0.0 Å deep: 530.22", "Ir bonded to O and 9 Ir, 1.2 Å deep: 60.71", "Ir bonded to 9 Ir, 1.3 Å deep: 60.08", "Ir bonded to 12 Ir, 3.4 Å deep: 60.88"], "structure": {"about": "In Å, with z along the outward normal. The atoms with lines are numbered, and the rest of the species and the slab's nearest atoms follow.", "cell_ang": [[10.844, 0.0, 0.0], [-5.422, 9.391, 0.0], [0.0, 0.0, 21.0]], "atoms": ["Al1 0.00 0.00 0.00", "Cl2 2.11 -0.75 0.23", "C3 1.14 2.55 0.78", "Cl4 -1.13 -0.46 1.71", "O5 0.38 1.74 -0.13", "Ir6 -0.71 -0.61 -2.27", "Ir7 2.03 -0.59 -2.22", "H 0.95 3.60 0.56", "H 2.21 2.34 0.69", "H 0.80 2.31 1.80", "Ir 0.67 1.81 -2.25", "Ir -2.00 -2.91 -2.23", "Ir -3.36 -0.57 -2.30", "Ir 0.60 -2.93 -2.23", "Ir 0.68 0.18 -4.43", "Ir -2.04 0.19 -4.48", "Ir -0.68 -2.18 -4.47", "Ir 3.37 0.19 -4.45", "Ir 2.02 -2.15 -4.46", "Ir 3.45 -2.92 -2.24", "Ir 4.76 -0.65 -2.24", "Ir -2.07 1.77 -2.31", "Ir 3.36 1.80 -2.24", "O -3.41 -3.71 -0.99", "Ir 2.04 4.08 -2.25", "O 2.04 -3.72 -1.03", "O 4.74 0.96 -1.00", "Ir -0.69 4.09 -2.31"]}, "run_times": ["the ground state of a slab in VASP, in PBEsol and then RPBE and then r²SCAN (75 atoms): 1,873 s on 16 vCPUs (AMD EPYC).", "a core hole of a slab in VASP, in PBEsol and then RPBE and then r²SCAN, 7 runs (75 atoms): 1,539 to 2,732 s each on 16 vCPUs (AMD EPYC, Intel Xeon)."]}